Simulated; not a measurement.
{"formula": "SrAl2S4", "space_group": "Cccm", "property": "band gap", "method": {"name": "HSE06, without phonons or spin–orbit coupling, but for the values that name the coupling", "program": "dft"}, "notes": ["HSE06's band edges were sought on its k-mesh, at points where the ground state's bands lie at or near their edges, and where its own levels pointed to a narrower gap. So a place that symmetry doesn't fix is usually taken from those bands, and is only rough.", "Coordinates of k are in the reciprocal axes of the conventional cell.", "The remaining notes are on the crystal's structure and ground state.", "A real form can lie above another if it is made at high pressure or temperature. DFT can also misrank two forms, as r²SCAN puts rutile above anatase, and hcp Co above bcc."], "caution": "The crystal's structure or ground state is in some doubt; see the notes after the results.", "structure": {"cell": {"a": 5.936, "b": 10.555, "c": 10.584}, "sites": [["Sr", "4a", 0, 0, 0.25], ["Al", "8l", 0.001, 0.2606, 0], ["S", "8k", 0.25, 0.25, 0.1614], ["S", "8l", 0.2337, 0.911, 0]], "relaxed_in": "r²SCAN", "starting_structure": "a calculated one from the Materials Project"}, "values": {"band_gap_eV": 5.0, "gap_type": "indirect, but nearly direct", "valence_top_at": "zone-boundary point k = (0, 0, 0.5)", "conduction_bottom_at": "near k = (0, 0, 0.17)", "least_direct_gap_eV": 5.02, "least_direct_gap_at": "near k = (0, 0, 0.17)", "band_gap_with_spin_orbit_eV": 5.0}, "ground_state": {"method": "r²SCAN", "program": "dft", "energy_above_hull_meV_per_atom": 9, "band_gap_eV": 4.36, "magnetic_order": "none"}, "notes_on_the_results": {"notes": ["At their nearest, the two edges' k-points lie 0.20 Å⁻¹ apart.", "Spin–orbit coupling doesn't change the gap in r²SCAN on this structure, and so is taken not to change HSE06's.", "The remaining notes are on the crystal's structure and ground state.", "The crystal lies 9 meV per atom above another structure of this formula, one from the Materials Project in space group Fddd."], "on_the_method": {"known_error": "In our tests on crystals other than halides to which it gave 4 to 6 eV, HSE06 missed 14 measured band gaps by 0.4 eV on average, nearly always too narrow, and 28 edges of absorption by as much, either way."}}, "run_times": {"this_property": ["HSE06 single point with band energies (14 atoms, 24 k-points, bands at 5 k-points): 11 s on 16 vCPUs (AMD EPYC).", "r²SCAN+SOC single point with band energies (14 atoms, 32 k-points, with a search for the band edges over many further k-points): 9 s on 16 vCPUs (AMD EPYC).", "Together these used 5.3 vCPU-minutes.", "Of these, the runs added for a study of the band edges with spin–orbit coupling (methods run: r²SCAN+SOC) used 2.4 vCPU-minutes.", "A calculation may also rest on runs that weren't added for it."]}}